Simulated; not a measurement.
{"formula": "Ag3CuS2", "space_group": "R-3m", "property": "relaxed structure and formation energy", "method": {"name": "r²SCAN+rVV10", "program": "dft"}, "notes": ["A learned potential took the relaxation's first steps, and DFT finished it. No distortion of lower symmetry was looked for, except any that an order of spins or orbitals brings, so the crystal may be unstable against one.", "The hull is built from a list of measured and predicted phases of these elements, in the same method. Most of those were relaxed by a learned potential and then loosely by DFT, which in a few left the potential's cell as it was.", "In our tests the cohesive energies of 22 transition metals missed by 0.4 eV per atom on average, and a compound carries its elements' errors in proportion.", "The formation energy is relative to fcc Ag, fcc Cu and orthorhombic S₈.", "r²SCAN+rVV10 puts Cu's and Ag's filled d levels too high, so such a compound's gap is typically 0.6 to 1.1 eV too narrow, and can close."], "structure": {"cell": {"a": 7.839, "c": 8.024}, "sites": [["Ag", "9d", 0.5, 0, 0.5], ["Cu", "3b", 0, 0, 0.5], ["S", "6c", 0, 0, 0.2387]], "relaxed_in": "r²SCAN+rVV10", "before_relaxation": {"source": "a calculated one from the Alexandria database", "space_group": "R-3m", "cell": {"a": 7.897, "c": 8.395}, "sites": [["Ag", "9d", 0.5, 0, 0.5], ["Cu", "3b", 0, 0, 0.5], ["S", "6c", 0, 0, 0.2464]]}}, "values": {"formation_energy_eV_per_atom": -0.037, "energy_above_hull_meV_per_atom": 114, "cohesive_energy_eV_per_atom": 3.34, "band_gap_eV": 1.68, "gap_is_direct": true, "least_direct_gap_eV": 1.68, "density_g_per_cm3": 5.26, "volume_Å3_per_atom": 23.72, "magnetic_order": "none", "dimensions_of_bonding": 3, "is_polar": false, "nearest_neighbours_Å": {"Cu–S": 2.1, "Ag–S": 2.34}, "neighbours": {"Ag": "2 S at 2.34 Å (180° apart)", "Cu": "2 S at 2.10 Å (180° apart)", "S": "1 Cu at 2.10 Å and 3 Ag at 2.34 Å [SCuAg₃ tetrahedron, angles 104 to 114°]"}, "shortest_distances_of_other_pairs_Å": {"Ag–Ag": 3.5, "Ag–Cu": 3.5}, "lowest_mixture_of_other_formulas": [{"formula": "Ag2S", "space_group": "P2_1/c", "share_of_atoms": 0.5, "formation_energy_eV_per_atom": -0.107, "structure_is_from": "the Materials Project"}, {"formula": "CuS", "space_group": "R-3m", "share_of_atoms": 0.333, "formation_energy_eV_per_atom": -0.291, "structure_is_from": "our own calculations"}, {"formula": "Ag", "share_of_atoms": 0.167}], "energy_above_that_mixture_meV_per_atom": 114}, "measured": ["Measured on Ag3CuS2 (room-temperature tetragonal, I41/amd): band gap 1.05 eV (powder, 300 K, diffuse reflectance).", "Measured on Ag3CuS2 (tetragonal, I41/amd): band gap 1.05 eV (298 K, direct, approximate value).", "Measured on Ag3CuS2 (jalpaite, I41/amd): density 6.76 g/cm³.", "Measured on Ag3CuS2 (jalpaite, I41/amd): density 6.827 g/cm³ (X-ray density from cell).", "Measured on Ag3CuS2 (jalpaite, I41/amd): density 6.93 g/cm³.", "Measured on Ag3CuS2 (I41/amd): optical gap 1.05 eV (at room temperature, by diffuse reflectance, on a powder).", "Measured on CuAg3S2 (I41/amd): volume 18.41 Å³/atom (diffraction)."], "notes_on_the_results": {"notes": ["Another structure of this formula, one from the Materials Project in space group I4_1/a, lies 95 meV per atom below the crystal. That structure has a formation energy of −0.131 eV per atom and 18.4 Å³ per atom, and is listed with 24 atoms in its primitive cell. On its own mesh of k-points, that structure's gap is 1.1 eV in r²SCAN+rVV10. The Materials Project or the COD lists a sample in that space group.", "The CuS in the mixture lies 8 meV per atom below a measured form, which is in space group P6_3/mmc (COD 9009723).", "The relaxed crystal is itself among the listed phases, one built by analogy.", "No moments survive from a start with parallel spins.", "The band gap is direct, at Γ."], "on_the_method": {"known_error": "On compounds with a large volume per atom in our tests, it missed measured formation enthalpies by 0.06 eV per atom and volumes by 1.7% on average. Its competing phases and elements may have used any of our builds. Put on one zero, their energies agreed within 0.13 meV per atom in nine of ten, but about one magnetic run in fifty ended in another state."}}, "run_times": {"relaxation_and_ground_state": ["The learned potential PET-MAD, first guess at the structure, which DFT may not use (6 atoms): 12 s on 4 vCPUs (AMD EPYC).", "r²SCAN+rVV10 single point, 2 runs (6 atoms): 8 s (80 k-points, spin-polarised) and 10 s (7×7×7 k-mesh) on 4 vCPUs (AMD EPYC).", "r²SCAN+rVV10 relaxation (6 atoms, 80 k-points, 6 steps): 11 s on 4 vCPUs (AMD EPYC).", "r²SCAN+rVV10 single point with band energies, 2 runs (6 atoms, 80 k-points): 6 s (bands at 3 k-points) and 11 s (bands at 69 k-points) on 4 vCPUs (AMD EPYC).", "Together these used 3.9 vCPU-minutes."]}}